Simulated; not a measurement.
{"formula": "Li5AtCl4", "space_group": "P3m1", "property": "refractive index and optical absorption", "method": {"name": "r²SCAN by independent particles, moved to HSE06's gap, without excitons, local fields, phonons or spin–orbit coupling", "program": "dft", "known_error": "In our tests on 54 crystals with direct gaps over 1.2 eV, it missed the refractive index measured below the gap by 3% on average, while Abbe numbers were about a quarter too high, and absorption near the edge was often only half the measured."}, "notes": ["If p, d or f levels of At form a band edge, spin–orbit coupling mixes them, which can brighten a weak or forbidden transition, though not one that parity forbids, and can shrink the spread between polarisations.", "The onsets rest on HSE06's gap, which is too narrow in such halides, and leave out excitons, which lower a real edge and so take back part of that error. In our tests on five, that gap lay from 1.5 eV under the measured edge of absorption to 0.3 above it.", "The remaining notes are on the crystal's structure and ground state.", "Nearly all the compounds of At from which the hull is built are copies of like elements' compounds, so a missing competing phase is likelier than usual.", "Spin–orbit coupling, left out unless a result names it, is strong in At. In our r²SCAN tests it raised four astatides' formation energies by 0.2 eV per At atom, lowered KAtF₄'s by as much, and narrowed the astatides' gaps by up to 0.9 eV.", "The gap in r²SCAN is typically 20 to 30% too narrow, by our tests.", "With spin–orbit coupling a gap in r²SCAN is usually too narrow, so it needn't be nearer the real one than the gap without."], "caution": "Some of these results are doubtful; see the notes after them.", "values": {"refractive_index_at_long_wavelengths": 1.7, "electronic_permittivity": 2.88, "refractive_index_at_589_nm": 1.73, "birefringence_at_long_wavelengths": 0.004, "birefringence_at_589_nm": 0.003, "abbe_number": 32, "onset_of_direct_absorption_at_1_per_μm_eV": 4.59, "onset_above_band_gap_eV": 1.38, "onset_of_direct_absorption_at_10_per_μm_eV": 5.71, "direct_absorption_at_589_nm_per_μm": 0, "efficiency_of_an_ideal_solar_cell_0.5_μm_thick_by_direct_absorption_percent": 0.5}, "structure": {"cell": {"a": 4.096, "c": 32.189}, "sites": [["Li", "1a", 0, 0, 0], ["Li", "1a", 0, 0, 0.1836], ["Li", "1a", 0, 0, 0.3677], ["Li", "1a", 0, 0, 0.5518], ["Li", "1a", 0, 0, 0.7762], ["Li", "1b", "1/3", "2/3", 0.0915], ["Li", "1b", "1/3", "2/3", 0.2756], ["Li", "1b", "1/3", "2/3", 0.4598], ["Li", "1b", "1/3", "2/3", 0.6433], ["Li", "1b", "1/3", "2/3", 0.8671], ["At", "1a", 0, 0, 0.6852], ["At", "1a", 0, 0, 0.9089], ["Cl", "1a", 0, 0, 0.1099], ["Cl", "1a", 0, 0, 0.2941], ["Cl", "1a", 0, 0, 0.4782], ["Cl", "1b", "1/3", "2/3", 0.0179], ["Cl", "1b", "1/3", "2/3", 0.202], ["Cl", "1b", "1/3", "2/3", 0.3861], ["Cl", "1b", "1/3", "2/3", 0.5703], ["Cl", "1b", "1/3", "2/3", 0.7942]], "relaxed_in": "r²SCAN", "starting_structure": "a guess, made by putting other elements into another crystal's structure, with its cell estimated from like compounds, by learned potentials and a fit to DFT's volumes"}, "ground_state": {"method": "r²SCAN", "program": "dft", "energy_above_hull_meV_per_atom": 39, "magnetic_order": "none"}, "notes_on_the_results": {"notes": ["Every transition is moved up by 0.39 eV, which makes the least direct gap 3.21 eV, as in HSE06. That is also its band gap.", "The transition across r²SCAN's least direct gap, at Γ, is weak: its Kane energy 2|p|²/m is 0.09 eV, as a mean over polarisations (0.14 across c and 0.00 along c). That is summed over the 2 transitions within about 0.03 eV of the lowest. The first transition at that point whose mean Kane energy is 1 eV or more lies 2.12 eV higher.", "Direct absorption that is under 1 per μm, but can still matter in a thick piece, begins at the least direct gap of 3.21 eV.", "Some polarisation reaches 1 per μm at 3.84 eV, and at 5.45 eV all of them do, a spread of 1.60 eV. By axis, it is first reached at 3.84 eV across c and 5.45 eV along c.", "Up to 10 eV, the mean ε₂, smoothed by 0.1 eV, has peaks of 3.2 at 7.0 eV, 3.2 at 8.0 eV and 4.2 at 8.9 eV.", "Spin–orbit coupling, which is left out, narrows the least direct gap by 1.01 eV, and may move the onsets by as much. The Abbe number would be lower, with the edge so near to blue light. A solar cell's efficiency could be far from this one."]}, "run_times": {"this_property": ["HSE06 single point with band energies (20 atoms, 36 k-points, bands at 1 k-point): 89 s on 16 vCPUs (Intel Xeon).", "r²SCAN single point with independent-particle optics, 2 runs (20 atoms, 49 k-points): 53 s (1 k-point for the optics, 39 empty bands) and 16 min (87 empty bands, k·p interpolation between the k-points) on 4 vCPUs (Intel Xeon).", "Together these used 92 vCPU-minutes."]}}